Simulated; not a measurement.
{"series": "The ions of Ru(CO)4X, in the gas", "what_changes": "the ligand X", "about": "These values are gathered from the members' own records, and the series may have further members that aren't given here. A pair of members is compared in the methods that have both. The methods disagree on it if two put it in opposite orders, each by more than any stated margin, and it's otherwise too close to tell if one is within that margin. Signs are counted likewise. A percentage is null where the mean size is within the margin. Agreement between methods doesn't show that they're right.", "quantities": [{"quantity": "the vertical ionisation energy, in eV", "methods_and_checks": ["Single points in PySCF, in a triple-zeta basis with diffuse functions (quadruple zeta for CCSD(T)), on ωB97X-D3(BJ) structures, with a shared spin–orbit shift and, unless the value is vertical, zero-point energy. A member may never have been made. The check that follows covers only the members that are marked as within it. On 24 measured vertical ionisation energies of transition metals' compounds (d⁰ and d¹⁰ halides and oxides, metallocenes and two carbonyls), ωB97M-V is off by a mean of 0.22 eV (2.3%), which passes the limit of 5% that was set beforehand, as do its trends."], "members": [{"member": "RuH(CO)4 (X = H)", "ωB97M-V": 7.67, "PBE0-D3(BJ)": 7.87, "r²SCAN-D4": 7.97, "B2GP-PLYP-D3(BJ)": 7.9}, {"member": "RuF(CO)4 (X = F)", "ωB97M-V": 7.88, "PBE0-D3(BJ)": 8.06, "r²SCAN-D4": 8.11, "B2GP-PLYP-D3(BJ)": 8.08}, {"member": "RuCl(CO)4 (X = Cl)", "ωB97M-V": 7.86, "PBE0-D3(BJ)": 7.98, "r²SCAN-D4": 8.0, "B2GP-PLYP-D3(BJ)": 8.0}, {"member": "RuBr(CO)4 (X = Br)", "ωB97M-V": 7.81, "PBE0-D3(BJ)": 7.89, "r²SCAN-D4": 7.9, "B2GP-PLYP-D3(BJ)": 7.9}, {"member": "RuI(CO)4 (X = I)", "ωB97M-V": 7.69, "PBE0-D3(BJ)": 7.73, "r²SCAN-D4": 7.73, "B2GP-PLYP-D3(BJ)": 7.7}], "agreement": {"margin": 0.05, "all methods": {"on_each_member's_sign": {"agree": 5, "disagree": 0}, "on_each_pair's_order": {"agree": 5, "disagree": 1, "too_close_to_tell": 4}}, "PBE0-D3(BJ) against ωB97M-V": {"on_each_member's_sign": {"agree": 5, "disagree": 0}, "on_each_pair's_order": {"agree": 6, "disagree": 0, "too_close_to_tell": 4}, "mean_difference": 0.124, "mean_absolute_difference_as_percent_of_the_mean_size": 1.6, "mean_absolute_difference_in_changes_between_members_as_percent_of_their_mean_size": 71.2}, "r²SCAN-D4 against ωB97M-V": {"on_each_member's_sign": {"agree": 5, "disagree": 0}, "on_each_pair's_order": {"agree": 5, "disagree": 1, "too_close_to_tell": 4}, "mean_difference": 0.16, "mean_absolute_difference_as_percent_of_the_mean_size": 2.1, "mean_absolute_difference_in_changes_between_members_as_percent_of_their_mean_size": 111.9}, "B2GP-PLYP-D3(BJ) against ωB97M-V": {"on_each_member's_sign": {"agree": 5, "disagree": 0}, "on_each_pair's_order": {"agree": 6, "disagree": 0, "too_close_to_tell": 4}, "mean_difference": 0.134, "mean_absolute_difference_as_percent_of_the_mean_size": 1.7, "mean_absolute_difference_in_changes_between_members_as_percent_of_their_mean_size": 93.2}}}, {"quantity": "the adiabatic ionisation energy, in eV", "methods_and_checks": ["Single points in PySCF, in a triple-zeta basis with diffuse functions (quadruple zeta for CCSD(T)), on ωB97X-D3(BJ) structures, with a shared spin–orbit shift and, unless the value is vertical, zero-point energy. A member may never have been made. Each ion has the lowest form that any start reached. Other isomers weren't searched for, and may lie lower. The check that follows covers only the members that are marked as within it. On 23 measured adiabatic ionisation energies of transition metals' compounds (small oxides, carbonyls, Cp compounds and three monofluorides), ωB97M-V is off by a mean of 0.22 eV (2.9%), which passes the limit of 5% that was set beforehand, as do its trends."], "members": [{"member": "RuH(CO)4 (X = H)", "ωB97M-V": 6.77, "PBE0-D3(BJ)": 7.02, "r²SCAN-D4": 7.2, "B2GP-PLYP-D3(BJ)": 7.02}, {"member": "RuF(CO)4 (X = F)", "ωB97M-V": 7.46, "PBE0-D3(BJ)": 7.63, "r²SCAN-D4": 7.75, "B2GP-PLYP-D3(BJ)": 7.67}, {"member": "RuCl(CO)4 (X = Cl)", "ωB97M-V": 7.52, "PBE0-D3(BJ)": 7.65, "r²SCAN-D4": 7.75, "B2GP-PLYP-D3(BJ)": 7.67}, {"member": "RuBr(CO)4 (X = Br)", "ωB97M-V": 7.5, "PBE0-D3(BJ)": 7.61, "r²SCAN-D4": 7.7, "B2GP-PLYP-D3(BJ)": 7.62}, {"member": "RuI(CO)4 (X = I)", "ωB97M-V": 7.45, "PBE0-D3(BJ)": 7.53, "r²SCAN-D4": 7.61, "B2GP-PLYP-D3(BJ)": 7.51}], "agreement": {"margin": 0.05, "all methods": {"on_each_member's_sign": {"agree": 5, "disagree": 0}, "on_each_pair's_order": {"agree": 5, "disagree": 0, "too_close_to_tell": 5}}, "PBE0-D3(BJ) against ωB97M-V": {"on_each_member's_sign": {"agree": 5, "disagree": 0}, "on_each_pair's_order": {"agree": 5, "disagree": 0, "too_close_to_tell": 5}, "mean_difference": 0.148, "mean_absolute_difference_as_percent_of_the_mean_size": 2.0, "mean_absolute_difference_in_changes_between_members_as_percent_of_their_mean_size": 25.8}, "r²SCAN-D4 against ωB97M-V": {"on_each_member's_sign": {"agree": 5, "disagree": 0}, "on_each_pair's_order": {"agree": 5, "disagree": 0, "too_close_to_tell": 5}, "mean_difference": 0.262, "mean_absolute_difference_as_percent_of_the_mean_size": 3.6, "mean_absolute_difference_in_changes_between_members_as_percent_of_their_mean_size": 40.6}, "B2GP-PLYP-D3(BJ) against ωB97M-V": {"on_each_member's_sign": {"agree": 5, "disagree": 0}, "on_each_pair's_order": {"agree": 5, "disagree": 0, "too_close_to_tell": 5}, "mean_difference": 0.158, "mean_absolute_difference_as_percent_of_the_mean_size": 2.2, "mean_absolute_difference_in_changes_between_members_as_percent_of_their_mean_size": 30.3}}}, {"quantity": "the adiabatic electron affinity, in eV", "methods_and_checks": ["Single points in PySCF, in a triple-zeta basis with diffuse functions (quadruple zeta for CCSD(T)), on ωB97X-D3(BJ) structures, with a shared spin–orbit shift and, unless the value is vertical, zero-point energy. A member may never have been made. Each ion has the lowest form that any start reached. Other isomers weren't searched for, and may lie lower. The check that follows covers only the members that are marked as within it. On 36 measured adiabatic electron affinities of transition metals' compounds (mostly oxides and carbonyls, with only two halides), ωB97M-V is off by a mean of 0.20 eV (9.8%), which passes the limit of 12% that was set beforehand, as do its trends."], "members": [{"member": "RuH(CO)4 (X = H)", "ωB97M-V": 2.41, "PBE0-D3(BJ)": 2.57, "r²SCAN-D4": 2.71, "B2GP-PLYP-D3(BJ)": 2.86}, {"member": "RuF(CO)4 (X = F)", "ωB97M-V": 2.49, "PBE0-D3(BJ)": 2.63, "r²SCAN-D4": 2.75, "B2GP-PLYP-D3(BJ)": 2.92}, {"member": "RuCl(CO)4 (X = Cl)", "ωB97M-V": 2.64, "PBE0-D3(BJ)": 2.76, "r²SCAN-D4": 2.89, "B2GP-PLYP-D3(BJ)": 3.04}, {"member": "RuBr(CO)4 (X = Br)", "ωB97M-V": 2.67, "PBE0-D3(BJ)": 2.79, "r²SCAN-D4": 2.91, "B2GP-PLYP-D3(BJ)": 3.07}, {"member": "RuI(CO)4 (X = I)", "ωB97M-V": 2.68, "PBE0-D3(BJ)": 2.8, "r²SCAN-D4": 2.89, "B2GP-PLYP-D3(BJ)": 3.09}], "agreement": {"margin": 0.05, "all methods": {"on_each_member's_sign": {"agree": 5, "disagree": 0}, "on_each_pair's_order": {"agree": 6, "disagree": 0, "too_close_to_tell": 4}}, "PBE0-D3(BJ) against ωB97M-V": {"on_each_member's_sign": {"agree": 5, "disagree": 0}, "on_each_pair's_order": {"agree": 7, "disagree": 0, "too_close_to_tell": 3}, "mean_difference": 0.132, "mean_absolute_difference_as_percent_of_the_mean_size": 5.1, "mean_absolute_difference_in_changes_between_members_as_percent_of_their_mean_size": 13.9}, "r²SCAN-D4 against ωB97M-V": {"on_each_member's_sign": {"agree": 5, "disagree": 0}, "on_each_pair's_order": {"agree": 6, "disagree": 0, "too_close_to_tell": 4}, "mean_difference": 0.252, "mean_absolute_difference_as_percent_of_the_mean_size": 9.8, "mean_absolute_difference_in_changes_between_members_as_percent_of_their_mean_size": 27.8}, "B2GP-PLYP-D3(BJ) against ωB97M-V": {"on_each_member's_sign": {"agree": 5, "disagree": 0}, "on_each_pair's_order": {"agree": 7, "disagree": 0, "too_close_to_tell": 3}, "mean_difference": 0.418, "mean_absolute_difference_as_percent_of_the_mean_size": 16.2, "mean_absolute_difference_in_changes_between_members_as_percent_of_their_mean_size": 18.1}}}, {"quantity": "the peak of the total cross section for ionisation by electrons, in Å²", "methods_and_checks": ["The binary-encounter-Bethe (BEB) model, on PySCF's Hartree–Fock orbitals with its threshold moved to DFT's ionisation energy, or on G₀W₀'s levels from ωB97X-D3(BJ). Both have core potentials beyond Ne. On 1 measured peak cross section of a transition metal's compound, BEB on Hartree–Fock's levels is off by 0.30 Å² (2.0%), but that is too few to judge."], "members": [{"member": "RuH(CO)4 (X = H)", "BEB on Hartree–Fock's levels": 14.9, "BEB on G₀W₀'s levels": 17.9}, {"member": "RuF(CO)4 (X = F)", "BEB on Hartree–Fock's levels": 15.1, "BEB on G₀W₀'s levels": 18.4}, {"member": "RuCl(CO)4 (X = Cl)", "BEB on Hartree–Fock's levels": 17.4, "BEB on G₀W₀'s levels": 20.8}, {"member": "RuBr(CO)4 (X = Br)", "BEB on Hartree–Fock's levels": 18.2, "BEB on G₀W₀'s levels": 21.6}, {"member": "RuI(CO)4 (X = I)", "BEB on Hartree–Fock's levels": 19.2, "BEB on G₀W₀'s levels": 22.7}], "agreement": {"BEB on G₀W₀'s levels against BEB on Hartree–Fock's levels": {"on_each_member's_sign": {"agree": 5, "disagree": 0}, "on_each_pair's_order": {"agree": 10, "disagree": 0}, "mean_difference": 3.32, "mean_absolute_difference_as_percent_of_the_mean_size": 19.6, "mean_absolute_difference_in_changes_between_members_as_percent_of_their_mean_size": 9.4}}}, {"quantity": "the mean static electronic polarisability, in Å³", "methods_and_checks": ["ωB97M-V without its VV10 term, in PySCF, with all electrons in x2c-TZVPPall and diffuse functions. The polarisability is the electronic part alone, from the dipole in small static fields. The check that follows covers only the members that are marked as within it. On 16 measured polarisabilities (of hydrides, halides, three metallocenes and OsO4), ωB97M-V is off by a mean of 0.31 Å³ (3.6%), which passes the limit of 6% that was set beforehand, as do its trends."], "members": [{"member": "RuH(CO)4 (X = H)", "ωB97M-V": 14.7}, {"member": "RuF(CO)4 (X = F)", "ωB97M-V": 14.3}, {"member": "RuCl(CO)4 (X = Cl)", "ωB97M-V": 16.5}, {"member": "RuBr(CO)4 (X = Br)", "ωB97M-V": 17.8}, {"member": "RuI(CO)4 (X = I)", "ωB97M-V": 20.0}]}]}